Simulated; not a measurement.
{"formula": "C14H28MnN2O12S2", "space_group": "P-1", "property": "band gap", "method": {"name": "HSE06, without phonons or spin–orbit coupling", "program": "dft"}, "notes": ["The least direct gap is taken within one spin.", "Excitations within a partly filled d shell can absorb light far below this gap.", "Coordinates of k are in the reciprocal axes of the conventional cell.", "The remaining notes are on the crystal's structure and ground state.", "r²SCAN+rVV10 can choose the wrong magnetic order, or give one to a crystal that really has none."], "caution": "The crystal's structure or ground state is in some doubt; see the notes after the results.", "structure": {"cell": {"a": 6.599, "b": 7.998, "c": 10.858, "alpha": 81.87, "beta": 78.39, "gamma": 75}, "sites": [["N", "2i", 0.3126, 0.5998, 0.8129], ["H", "2i", 0.001, 0.42, 0.4162], ["H", "2i", 0.0833, 0.2131, 0.6039], ["H", "2i", 0.1637, 0.6829, 0.8299], ["H", "2i", 0.1603, 0.975, 0.297], ["H", "2i", 0.1783, 0.6574, 0.0976], ["H", "2i", 0.2465, 0.4229, 0.7113], ["H", "2i", 0.2998, 0.1524, 0.8842], ["H", "2i", 0.3224, 0.5037, 0.8874], ["H", "2i", 0.3676, 0.7524, 0.0542], ["H", "2i", 0.3864, 0.969, 0.8361], ["H", "2i", 0.4258, 0.6701, 0.8094], ["H", "2i", 0.4272, 0.255, 0.434], ["H", "2i", 0.5131, 0.4448, 0.6764], ["H", "2i", 0.4852, 0.957, 0.3838], ["Mn", "1a", 0, 0, 0], ["C", "2i", 0.06, 0.7776, 0.4338], ["C", "2i", 0.1064, 0.6613, 0.5381], ["C", "2i", 0.1964, 0.884, 0.3779], ["C", "2i", 0.2922, 0.6473, 0.5852], ["C", "2i", 0.3464, 0.5157, 0.6937], ["C", "2i", 0.379, 0.8739, 0.427], ["C", "2i", 0.4278, 0.7553, 0.5295], ["O", "2i", 0.0887, 0.17, 0.1154], ["O", "2i", 0.1222, 0.456, 0.1409], ["O", "2i", 0.2128, 0.7696, 0.0653], ["O", "2i", 0.255, 0.0604, 0.8534], ["O", "2i", 0.3589, 0.2929, 0.9738], ["O", "2i", 0.3951, 0.2023, 0.1926], ["S", "2i", 0.2402, 0.2819, 0.1072]], "relaxed_in": "r²SCAN+rVV10", "starting_structure": "a measured one from the Crystallography Open Database"}, "values": {"band_gap_eV": 5.0, "gap_type": "indirect, but nearly direct", "valence_top_at": "zone-boundary point k = (0, 0.5, 0.5)", "conduction_bottom_at": "zone-boundary point k = (0, 0, 0.5)", "least_direct_gap_eV": 5.03, "least_direct_gap_at": "zone-boundary point k = (0, 0, 0.5)"}, "ground_state": {"method": "r²SCAN+rVV10", "program": "dft", "energy_above_hull_meV_per_atom": 114, "band_gap_eV": 3.17, "magnetic_order": "ferromagnetic", "kind_of_order_is_decided_in_this_method": false}, "notes_on_the_results": {"notes": ["Both edges belong to the majority spin.", "The remaining notes are on the crystal's structure and ground state.", "Its volume ends 6% smaller than in the measured structure from which it began. The calculation leaves out thermal and zero-point expansion.", "The magnetic order is undecided, since the lowest states are too close to rank with confidence."], "on_the_method": {"known_error": "We have no test on such salts of divalent manganese, and in our tests on ten ionic halides without moments, to which it gave 4 to 6 eV, HSE06 was 1.1 to 2.6 eV narrower than the measured band gap."}}, "run_times": {"this_property": ["HSE06 single point with band energies (59 atoms, 12 k-points, bands at 6 k-points, spin-polarised): 49 s on 16 vCPUs (AMD EPYC)."]}}